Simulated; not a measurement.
{"step": "Ti(CH3CH(CH3)O)4* → Ti(CH3CH(CH3)O)3* + CH3CH(CH3)O*", "covered_by": "N(CH3)2*, 6 in the cell, or 3.3 a nm²", "face": "C54-TiSi₂(111)", "about": "Part of a network of reactions for the thermal atomic layer deposition of TiSi2 on itself. The slab was cut from the crystal at rev-vdW-DF2's lattice (a = 4.805, b = 8.267, c = 8.541 Å), and is 6.9 Å thick, with its lowest 42% of atoms held and Si outermost. In rev-vdW-DF2 it had the lowest surface energy of 26 endings of 9 low-index faces that aren't polar, each in its smallest cell, at chemical potentials midway between those of the film's equilibria with its two neighbouring solids. In rev-vdW-DF2's tests of this slab with Cl, CO and an adatom, a finer k-mesh than the energies' moved an energy of adsorption by up to 0.01 eV (1.1%), a wider cell (where the site was the same) by 0.006 eV (0.5%), and more held layers by 0.04 eV (3.5%), where the percentages are of those energies' mean size. The film is taken to be this form of the crystal, though it may grow in another, or be amorphous.", "method": "Plane-wave PAW DFT in our DFT code. rev-vdW-DF2 made the structures and vibrations, from starts that learned potentials proposed, and r²SCAN+rVV10, optB88-vdW and RPBE are single points on those structures. optB88-vdW is close kin to rev-vdW-DF2, so their agreement shows little. RPBE has no dispersion, so it binds large fragments too weakly, to the slab and to each other. A star marks what is adsorbed. Energies are electronic, with no zero-point energy unless they say so. PET-MAD ran with D3 dispersion. The slab is Ti32Si64, with its lowest 40 atoms held, in a cell of 1.82 nm² by 30 Å, with a dipole correction. Its k-mesh is 2×2 shifted for structures and 2×2 shifted for energies, which are extrapolated from a Gaussian smearing of 0.2 eV. Each energy had a search for lower electronic states. rev-vdW-DF2's also tested for a magnet, and the other methods have spin only where it found one. In a bond or a structure the slab's atoms are marked (s) and the layer's (l), and z is from the slab's highest atom under the layer alone. Atoms count as bonded within 1.22 times the sum of their covalent radii plus 0.1 Å, and hollows of different stacking aren't told apart. Wavenumbers are with the slab held still, so by the reduced mass the stretch of a bond to one of its atoms is too low, by up to about half where that atom is much the lighter. The layer is held still too, so the stretch of a heavy atom's bond to one of its light atoms can be several times too low. The layer's copies are spectators, and whatever the equation names is added to them. Every structure has that same count, which stay whole on the slab but are arranged anew, and its energy is taken against the layer alone, as its own search arranged it, which needn't be the lowest way. What is added can squeeze the spectators into the rest of a small cell, which can cost more than on a wide face at this coverage. Only a metal atom that is added, bare or in a complex, may bond to spectators, and not if one of its ligands is their like. Any other bond to one counts as another species, and so as another step. Whether such a layer would form, or last at a process's temperature, isn't tested here. Each reactant and product is at its lowest found, in a cell of its own with the whole layer. But Ti(CH3CH(CH3)O)4* was sought by landing the free molecule, so a lower form may lie behind a barrier. A path may pass through such a form, and the values still count from the given one.", "the_layer_alone_in_rev-vdW-DF2": {"copies_by_their_bonds": {"N to 1 Si and 1 Ti": 5, "N to 1 Si": 1}}, "search": "The learned potential PET-MAD began 18 scans and 40 guesses with the bonds half made, tried tops in 80 further arrangements of the spectators, and refined the lowest. DFT tried 4 of its lowest paths, and a lower one may exist. Moves between sites, of the spectators too, are taken to be faster than the step.", "known_errors": ["Against 15 barriers of small molecules on Ru, Rh, Ir and NiAl, derived from measurements (three are those of functionals that match molecular beams, one of them RPBE), the mean absolute error was 0.41 eV (46% of the mean size) in rev-vdW-DF2, 0.50 (55%) in r²SCAN+rVV10, 0.35 (39%) in optB88-vdW and 0.16 (18%) in RPBE. On average rev-vdW-DF2 put the 7 from the gas 0.56 eV (77%) too low, the 5 splittings on the surface 0.29 eV (31%) too low and the 3 recombinations 0.28 eV (22%) too high. In rev-vdW-DF2, 29 differences between them of over 0.2 eV (0.87 on average) were 58% off, and 86% had the right sign. So rev-vdW-DF2 missed our pass mark (0.2 eV and 25%, with differences under 50% off and 85% right in sign). RPBE met it. Trends between faces are barely tested. No measured case had a halogen, a precursor or a large ligand, or was on Mo or a silicide.", "In all 26 whole reactions that were checked against tabulated enthalpies (of metal halides, carbonyls and RuO₄), all four methods put the way from the gaseous precursor to the film too far uphill, by a mean 1.6 to 1.9 eV a molecule (47% to 57% of the mean size). Their spread doesn't show this error, and how it's shared among the steps is unknown.", "That check is of clean faces. Among spectators only two values were checked, water's binding among O on Ru and CO's barrier to burning among O on Rh (with 0.44 of a layer, against the measured 0.5), and the mean absolute error was 0.18 eV (20% of the mean size) in rev-vdW-DF2, 0.33 (37%) in r²SCAN+rVV10, 0.18 (21%) in optB88-vdW and 0.27 (30%) in RPBE. These are too few for a pass.", "A lower arrangement may exist. A fragment that is no step's reactant has seldom had such a start.", "Of 161 random states and tops on covered faces, a search twice as long from another seed found one lower by over 0.1 eV for 29 (18%), by 1.12 eV at most, and only a higher one for 25. It found one for 1 of the 2 that had none.", "In 14 random cases with no spin in the narrower cells, VASP's r²SCAN+rVV10 gave the saddles' heights over their two ends within 0.008 eV of this program's on average (1.0% of their mean size), and 0.04 eV at worst."], "outcome": "On the lowest proposed path DFT couldn't converge this step's saddle, so the barrier is only an estimate, which may be too high or too low. The top is no stationary point: DFT relaxed it with its reacting coordinates held where PET-MAD's path was highest, and with springs on any other bond within the adsorbate that was about to part. ", "top_above_the_reactants_eV": {"clean": {"rev-vdW-DF2": 1.4, "r²SCAN+rVV10": 1.46, "optB88-vdW": 1.44, "RPBE": 1.27}}, "top_above_the_free_molecule_eV": {"clean": {"rev-vdW-DF2": -0.52, "r²SCAN+rVV10": -0.62, "optB88-vdW": -0.73, "RPBE": 1.58}}, "in_rev-vdW-DF2": {"apart": {"Ti(CH3CH(CH3)O)4*": "it lies clear of the slab"}, "at_the_top": {"bonds_to_the_slab_Å": {"O12–Si(s)": [1.78]}, "own_bonds_Å": {"C2–C6": 1.52, "C6–C8": 1.52, "C6–O12": 1.45, "C13–C17": 1.53, "C17–C19": 1.53, "Ti1–O23": 1.81, "C17–O23": 1.41, "C24–C28": 1.52, "C28–C30": 1.52, "Ti1–O34": 1.82, "C28–O34": 1.42, "C35–C39": 1.53, "C39–C41": 1.53, "Ti1–O45": 1.81, "C39–O45": 1.42}, "bader_charge_e": -0.57, "bader_charges_e": {"Ti1": 1.94, "C2": 0.01, "C6": 0.47, "C8": 0.01, "O12": -1.31, "C13": 0.03, "C17": 0.55, "C19": 0.03, "O23": -1.12, "C24": 0.02, "C28": 0.54, "C30": 0.03, "O34": -1.1, "C35": 0.03, "C39": 0.54, "C41": 0.03, "O45": -1.11}, "work_function_eV": {"the_layer_alone": 3.26, "with_it": 2.77}, "moment_of_the_cell_μB": 0.66, "wavenumbers_cm-1": "27i 30 42 46 50 55 62 65 68 74 81 82 89 91 102 109 118 136 163 184 188 198 211 231 234 237 265 271 278 282 283 292 303 322 337 391 404 416 422 430 434 446 461 547 555 592 605 806 839 842 845 895 896 897 903 912 913 916 919 924 962 991 1000 1094 1101 1111 1113 1117 1121 1125 1131 1146 1148 1150 1157 1303 1308 1312 1315 1316 1317 1318 1341 1342 1342 1344 1353 1359 1359 1360 1365 1419 1426 1427 1429 1430 1434 1435 1436 1439 1439 1443 1445 1452 1452 1456 1457 2857 2861 2880 2928 2931 2938 2941 2943 2943 2944 2945 2947 2989 3005 3005 3011 3012 3013 3013 3014 3017 3018 3019 3021 3022 3024 3032 3049", "to_the_nearest_spectators_Å": ["H7–H(l) 1.98", "H32–H(l) 2.11", "H4–H(l) 2.20"]}}, "notes": ["Ti(CH3CH(CH3)O)4* is bound differently on the clean face (Ti to 2 Si and 1 Ti; O to 1 Si (×2)), so the two faces' values are of unlike states.", "The two faces' tops are bound in unlike ways, so their difference includes a change of path.", "In RPBE the reactant lies above the free molecule at this structure, so barriers and rates from that state mean little there."], "notes_on_the_results": {"doubts": ["Another path has a saddle in rev-vdW-DF2, at +0.82 eV from this top."]}, "run_times": ["a search for a fragment's layers with the learned potential PET-MAD (222 atoms): 10,465 s on 16 vCPUs (Intel Xeon).", "anneals by molecular dynamics, and relaxations with a learned potential, and not DFT (150 atoms): 163 s on one shared H100.", "relaxations with a learned potential, and not DFT (150 atoms): 2 s on one shared H100.", "rev-vdW-DF2 relaxation of a slab in our DFT code, 4 runs (150 atoms): 126 to 309 s each on 16 vCPUs (AMD EPYC, Intel Xeon).", "rev-vdW-DF2 single point on a slab in our DFT code, with a search for lower electronic states, 4 runs (150 to 195 atoms): 87 to 370 s each on 16 vCPUs (AMD EPYC, Intel Xeon).", "a search for a fragment's poses with the learned potential PET-MAD (141 atoms): 2,427 s on 16 vCPUs (Intel Xeon).", "a search for a step's saddles with the learned potential PET-MAD, 2 runs (141 to 195 atoms): 2,158 to 6,039 s each on 16 vCPUs (AMD EPYC, Intel Xeon).", "a search for a fragment's poses among spectators with the learned potential PET-MAD (195 atoms): 1,941 s on 16 vCPUs (Intel Xeon).", "rev-vdW-DF2 search for a saddle and its ends in our DFT code, with the learned potential PET-MAD choosing the steps (195 atoms): 10,198 s on 16 vCPUs (AMD EPYC).", "r²SCAN+rVV10 single point on a slab in our DFT code, with a search for lower electronic states, 2 runs (150 to 195 atoms): 143 to 605 s each on 16 vCPUs (AMD EPYC, Intel Xeon).", "optB88-vdW single point on a slab in our DFT code, with a search for lower electronic states, 2 runs (150 to 195 atoms): 191 to 217 s each on 16 vCPUs (AMD EPYC, Intel Xeon).", "RPBE single point on a slab in our DFT code, with a search for lower electronic states, 2 runs (150 to 195 atoms): 43 to 176 s each on 16 vCPUs (AMD EPYC).", "rev-vdW-DF2 force constants of an adsorbate by finite differences in our DFT code, 8 runs (195 atoms): 1,462 to 4,054 s each on 16 vCPUs (AMD EPYC, Intel Xeon)."]}